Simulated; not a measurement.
{"formula": "Sr2AuGa4Al3", "space_group": "P-4m2", "property": "orbital make-up of the electronic states", "method": {"name": "r²SCAN, with Löwdin's projections of the states", "program": "our DFT code", "known_error": "In our tests on 61 crystals, our DFT code and VASP agreed within 0.05 eV on a centre and 1 point on a share nine times in ten, but another choice of orbitals often changes a share by 10 to 60% of itself, and typically moves a centre by 0.1 eV, or by 0.3 for an early metal's d and 0.7 for a metal's p."}, "notes": ["Our DFT code projects the states on free atoms' orbitals, made orthogonal by Löwdin's method, and our own script averages over energy, so counts and shares are approximate.", "A shell's centre is the mean energy of the middle 80% of its filled states, over all its element's atoms, and its marks are the means around their 10% and 90% points. Its count includes its share of the bonds, so a formally empty shell has one too.", "Energies are from the Fermi level, and states are counted down to −12 eV, or −17 for Ga 4s, Ga 4p and Al 3p. A shell may have gaps between its marks, so its centre is a mean and needn't be a level. Weight in a distant band can pull a mark far out, and the centre too.", "Densities of states are of both spins, and are converged to about 5%, except beside narrow peaks and in dips. Those at the Fermi level are averaged over about 0.1 eV, so beside a steep edge they take in its tail.", "The rest of the states lies in shells that aren't named, such as most elements' outer s, or in no orbital, as between the atoms. Most metals' empty p shells aren't projected on, so their neighbours' counts and shares take in part of that weight.", "The empty d shell of Sr is projected on for the shares, and not for the counts.", "The d shell of Sr is wide enough to take in part of the neighbours' states, so its weight at the Fermi level can be too high.", "These states are calculated without spin–orbit coupling, which would split Au 5d."], "structure": {"cell": {"a": 4.391, "c": 10.971}, "sites": [["Sr", "2g", 0, 0.5, 0.25], ["Au", "1a", 0, 0, 0], ["Ga", "1c", 0.5, 0.5, 0.5], ["Ga", "1d", 0, 0, 0.5], ["Ga", "2g", 0, 0.5, 0.8653], ["Al", "1b", 0.5, 0.5, 0], ["Al", "2g", 0, 0.5, 0.6314]], "relaxed_in": "r²SCAN", "starting_structure": "a calculated one from the Alexandria database"}, "values": {"filled_shells": {"Au 5d": {"electrons_per_atom": 9.6, "centre_eV": -4.92, "lower_mark_eV": -5.9, "upper_mark_eV": -3.4}, "Ga 4s": {"electrons_per_atom": 1.2, "centre_eV": -6.58, "lower_mark_eV": -9.3, "upper_mark_eV": -2.0}, "Ga 4p": {"electrons_per_atom": 2.5, "centre_eV": -2.94, "lower_mark_eV": -6.9, "upper_mark_eV": -0.6}, "Al 3p": {"electrons_per_atom": 2.3, "centre_eV": -3.33, "lower_mark_eV": -8.0, "upper_mark_eV": -0.7}}, "states_at_the_fermi_level_per_eV_per_atom": 0.27, "mean_states_per_eV_per_atom_in_ranges_from_the_fermi_level": {"−1.5 to 0 eV": 0.4, "−0.3 to 0 eV": 0.32, "0 to 0.3 eV": 0.26, "0 to 1.5 eV": 0.24}, "shares_at_the_fermi_level_percent": {"Ga 4p": 44, "Al 3p": 20, "Sr 4d": 18, "Ga 4s": 6, "Au 5d": 4, "the rest": 8}, "states_at_the_fermi_level_per_eV_per_atom_of_its_element": {"Sr 4d": 0.24, "Au 5d": 0.11, "Ga 4s": 0.039, "Ga 4p": 0.29, "Al 3p": 0.18}}, "ground_state": {"method": "r²SCAN", "program": "our DFT code", "energy_above_hull_meV_per_atom": 67, "magnetic_order": "none"}, "notes_on_the_results": {"notes": ["Within 1.5 eV of the Fermi level the density of states, per eV and atom and averaged over about 0.1 eV, is highest (0.52) at −0.95 eV. Within 1.5 eV of the Fermi level it is lowest (0.10) at +0.80 eV."]}, "run_times": {"this_property": ["Our DFT code, r²SCAN single point with density of states, 2 runs (10 atoms, 256 k-points, 1,350-point k-mesh for the density of states): 20 to 30 s each on 16 vCPUs (AMD EPYC).", "Of these, the runs added for the analysis of the shells (methods run: r²SCAN) used 5.3 vCPU-minutes.", "Of these, the runs added for the analysis of the Fermi level (methods run: r²SCAN) used 8.0 vCPU-minutes.", "A calculation may also rest on runs that weren't added for it."]}}